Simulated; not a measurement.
{"formula": "Cu6NbVTe8", "space_group": "P-42m", "property": "point defect", "of": {"defect": "Si on V's site"}, "method": {"name": "r²SCAN+rVV10 supercell at one k-point, searched from several starting structures in PBEsol, corrected for its size, and set against HSE06's band edges", "program": "VASP 6.6.1, with our DFT code for the band edges and the permittivity, and pydefect 0.10.1 for the correction", "known_error": "Twenty-four acceptors' levels were 0.26 eV from measured ones on average, and mostly too deep; formation energies were 0.5 eV off for Schottky and Frenkel pairs, nearly all in halides, and a like calculation of neutral oxygen vacancies was 0.8 eV off."}, "notes": ["Charges from +3 to −1 were calculated, in a supercell of 64 atoms whose images lie 11.8 Å apart. There, at one mean-value k-point, away from Γ, VASP relaxed 15 defect structures with PBEsol, and then, with r²SCAN+rVV10, the best at each charge that the defect held. A relaxation stops, often at its first step in the second functional, once it is predicted to gain under 4 meV more in the first or 8 meV in the second, and that gain is counted. One that runs out of steps may have up to 50 meV left. The size correction (after Kumagai and Oba) uses a static permittivity of 10.5 to 10.6 by axis.", "Only the nearest neighbours are listed, so longer bonds may be left out.", "The remaining notes are on the crystal's structure and ground state.", "r²SCAN+rVV10 puts Cu's and Ag's filled d levels too high, so such a compound's gap is typically 0.6 to 1.1 eV too narrow, and can close."], "caution": "Some of these results are doubtful; see the notes after them.", "structure": {"cell": {"a": 5.877, "c": 11.739}, "sites": [["Cu", "2e", 0.5, 0, 0], ["Cu", "2f", 0.5, 0, 0.5], ["Cu", "2g", 0, 0, 0.2506], ["Nb", "1a", 0, 0, 0], ["V", "1c", 0, 0, 0.5], ["Te", "4n", 0.252, 0.252, 0.3745], ["Te", "4n", 0.2606, 0.2606, 0.8691]], "relaxed_in": "r²SCAN+rVV10", "starting_structure": "a guess, made by putting other elements into another crystal's structure, and relaxing or resizing it with learned potentials"}, "values": {"host_band_gap_eV": 1.35, "stable_charges": [0, -1], "further_charges_may_be_stable": true, "transition_levels": [{"charges": "0/-1", "above_valence_band_eV": null, "below_conduction_band_eV": null}], "formation_energy_with_fermi_level_at_valence_band_top_eV": {"0": null, "-1": 1.64}, "formation_energy_with_fermi_level_in_mid_gap_eV": 0.96, "growth_for_these_energies": {"favours_the_defect": "most", "chemical_potentials_from_elements_at_0_K_eV": {"Si": -0.34, "V": -1.64}, "in_equilibrium_with": ["solid Cu₃NbTe₄ from the Materials Project", "solid Cu₃SiTe₄ from Alexandria"]}, "unpaired_electrons": {"0": 1, "-1": 0}}, "ground_state": {"method": "r²SCAN+rVV10", "program": "our DFT code", "energy_above_hull_meV_per_atom": 0, "magnetic_order": "none"}, "notes_on_the_results": {"notes": ["Aligned by the mean electrostatic potential, HSE06's valence-band top lies 0.33 eV below r²SCAN+rVV10's, and its conduction-band bottom 0.23 eV above r²SCAN+rVV10's, whose gap is 0.79 eV with the supercell's settings. These values leave out spin–orbit coupling, which narrows the ground state's gap by 0.08 eV. Unless it is said below, a deep level stays put while those edges move, so its depth changes by that edge's shift.", "It isn't clear whether one of its orbitals shifts with a band edge from r²SCAN to HSE06, which leaves its acceptor level (between 0.10 and 0.43 eV above the valence-band top) unsettled.", "At a charge of −1, it has 3 Cu at 2.50 to 2.52 Å and 4 Te at 2.54 to 2.72 Å, where V had 4 Te at 2.56 Å and 6 Cu at 2.94 Å (of which 3 Cu are now 3.34 Å away), and lies 0.5 Å off the site. At a charge of 0, with one unpaired electron and 51% of the atoms' spin on two Te, two Cu and one Nb, it has 3 Cu at 2.47 to 2.50 Å and 4 Te at 2.54 to 2.71 Å, where V had 4 Te at 2.56 Å and 6 Cu at 2.94 Å (of which 3 Cu are now 3.33 to 3.47 Å away), and lies 0.6 Å off the site.", "At a charge of 0 the defect can capture an electron from the conduction-band bottom, which frees 0.92 eV. Its luminescence isn't settled, since its level (0/−1) turns on whether one of its orbitals moves with a band edge, which is in doubt, so these numbers are only for information. The atoms then move, by 1.7 amu^½ Å in mass-weighted distance, and give 0.05 eV to phonons, so the emission peaks at 0.87 eV. They relax too little within the cell for the phonons' energy to be told from noise, but by a classical estimate the band is 0.12 eV wide at half its height at 300 K. As it came, that energy is 17 meV, for a Huang–Rhys factor of 3.1, which is only for information. The two states' parabolas cross 3.6 eV up, which is the classical barrier to capture without light. Any error in HSE06's gap passes into these energies.", "These numbers aren't settled, and are only for information. With the Fermi level at the valence-band top, the formation energy came out at 1.80 eV at a charge of +1 and 1.21 eV at 0. Counted from the valence-band top, the runs put the level (0/−1) at 0.43 eV.", "With the Fermi level at the valence-band top, the formation energy is 3.15 eV at a charge of +3 and 2.35 eV at +2. By these runs those charges are never stable, and in a larger cell the defect may not keep them."]}, "run_times": {"this_property": ["Our DFT code, r²SCAN single point, 2 runs (16 atoms): 22 s (32 k-points) and 39 s (100 k-points) on 4 vCPUs (AMD EPYC).", "Our DFT code, r²SCAN single point with band energies (16 atoms, 64 k-points, bands at 59 k-points): 23 s on 16 vCPUs (AMD EPYC).", "Our DFT code, r²SCAN single point with band energies, 2 runs (16 atoms): 32 s (64 k-points, bands at 13 k-points) and 33 s (75 k-points, bands at 4 k-points) on 4 vCPUs (AMD EPYC).", "Our DFT code, HSE06 single point with band energies (16 atoms, 75 k-points, bands at 5 k-points): 3.9 min on 32 vCPUs (AMD EPYC).", "Our DFT code, r²SCAN DFPT Γ-point phonons, permittivity and Born charges with their ground state (16 atoms, 64 k-points, further k-points of its own for the field's response): 2.1 min on 16 vCPUs (AMD EPYC).", "pydefect, finite-size charge corrections, 21 runs: 2 to 3 s each on 4 vCPUs (Intel Xeon), summing to 45 s.", "Its runs, timed or not, include those on the perfect crystal, and any on an element, but not those behind its hull of competing phases."]}}